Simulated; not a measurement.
{"formula": "MgTiO3", "space_group": "R3c", "property": "point defect", "of": {"defect": "Cl on O's site"}, "method": {"name": "HSE06 supercell at one k-point, with the atoms held where r²SCAN left them after a search in PBEsol, and corrected for its size", "program": "VASP 6.6.1, with our DFT code for the band gap and the permittivities, and pydefect 0.10.1 for the correction", "known_error": "Twenty donors' levels were 0.13 eV from measured ones on average, but the eight deeper than 0.1 eV were 0.3 off and the worst 1.2."}, "notes": ["Charges from +1 to −1 were calculated, in a supercell of 80 atoms whose images lie 10.1 Å apart. There, at one mean-value k-point, away from Γ, VASP relaxed eight defect structures with PBEsol, and then, with r²SCAN, the best at each charge that the defect held. A relaxation stops, often at its first step in the second functional, once it is predicted to gain under 4 meV more in the first or 8 meV in the second, and that gain is counted. One that runs out of steps may have up to 50 meV left. The size correction (after Kumagai and Oba) uses a static permittivity of 17 to 24 by axis.", "Only the nearest neighbours are listed, so longer bonds may be left out.", "In such a compound of Ti, HSE06's gap may be too wide as well as too narrow, and the levels' depths err with it.", "The remaining notes are on the crystal's structure and ground state.", "In a wide-gap oxide of Ti, V, Nb, Ta, Mo or W, the gap in r²SCAN is typically 0 to 15% below the measured edge of absorption, by our tests."], "caution": "Some of these results are doubtful; see the notes after them.", "structure": {"cell": {"a": 5.069, "c": 13.74}, "sites": [["Mg", "6a", 0, 0, 0], ["Ti", "6a", 0, 0, 0.2141], ["O", "18b", 0.0426, 0.3465, 0.2735]], "relaxed_in": "r²SCAN", "starting_structure": "a calculated one from the Materials Cloud three-dimensional crystals database, as copied in the data set Massive Atomic Diversity"}, "values": {"host_band_gap_eV": 5.11, "stable_charges": [1, 0], "further_charges_may_be_stable": true, "transition_levels": [{"charges": "+1/0", "above_valence_band_eV": 4.25, "below_conduction_band_eV": 0.86}]}, "ground_state": {"method": "r²SCAN", "program": "our DFT code", "energy_above_hull_meV_per_atom": 21, "magnetic_order": "none"}, "notes_on_the_results": {"notes": ["VASP then ran HSE06 on two of the defect's structures and on the perfect cell, with the atoms held. Those are the states that were stable in r²SCAN or might become so, and the hybrid hasn't tested any other charge. The valence-band top is the perfect cell's highest level, moved by r²SCAN's step from its k-point to the true top, and the gap of 5.1 eV is HSE06's by our DFT code.", "As the Fermi level rises through the gap, the defect's charge goes from +1 to 0. (+1/0) lies 4.25 eV above the valence-band top and 0.86 eV below the conduction-band bottom. No negative state was found to be stable in the gap (but no starting structure put a second electron into the first one's distortion).", "Counting from the valence-band top, the study from r²SCAN's energies, in the same gap, has (+1/0) at 4.27 eV. That study's energy at a charge of 0 isn't plain r²SCAN's, whose self-interaction tends to spread a carrier. The trapped electron's energy is taken from its orbital, as calculated in the same structure without that carrier.", "At a charge of +1, it has 2 Mg at 2.26 to 2.39 Å and 2 Ti at 2.30 to 2.42 Å, where O had 2 Ti at 1.85 to 2.14 Å and 2 Mg at 2.05 to 2.14 Å. At a charge of 0, with one unpaired electron and 83% of the atoms' spin on one Ti, it has 2 Mg at 2.25 to 2.38 Å and 2 Ti at 2.27 to 2.40 Å, where O had 2 Ti at 1.85 to 2.14 Å and 2 Mg at 2.05 to 2.14 Å.", "With self-interaction taken out, the study in r²SCAN traps an electron 0.84 eV from the conduction-band bottom, at a charge of 0. Methods can differ by half an eV or more on such a carrier, even on one structure.", "At a charge of −1 the extra electrons spread widely from each of the search's usual starting structures that settled in PBEsol, whose conduction band lies too low. So four distorted starting structures were relaxed again at a k-point where that band lies 0.08 eV higher. None gave a settled structure with those electrons localised in the gap. A DX centre isn't ruled out.", "The remaining notes are on the crystal's structure and ground state.", "The crystal lies 21 meV per atom above another structure of this formula, a measured one (COD 9003758) in space group R-3."]}, "run_times": {"this_property": ["Our DFT code, r²SCAN single point (10 atoms, 108 k-points): 6 s on 4 vCPUs (AMD EPYC).", "Our DFT code, HSE06 single point with band energies (10 atoms, 4×4×4 k-mesh, bands at 4 k-points): 18 s on 16 vCPUs (AMD EPYC).", "Our DFT code, r²SCAN single point with band energies (10 atoms, 6×6×6 k-mesh, bands at 4 k-points): 10 s on 4 vCPUs (AMD EPYC).", "Our DFT code, r²SCAN DFPT Γ-point phonons, permittivity and Born charges with their ground state (10 atoms, 108 k-points, further k-points of its own for the field's response): 14 s on 16 vCPUs (AMD EPYC).", "pydefect, finite-size charge corrections, 14 runs: 2 to 4 s each on 4 vCPUs (AMD EPYC), summing to 43 s.", "Its runs, timed or not, include those on the perfect crystal, and the semilocal search for the defect's structures."]}}